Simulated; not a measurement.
{"formula": "Li2SnSe3", "space_group": "Cc", "property": "barrier to an ion's migration", "of": {"ion": "Li", "charge": 1, "mechanism": "vacancy", "path": "the easiest"}, "method": {"name": "HSE06 in a supercell, on paths from nudged elastic bands in the learned potential PET-MAD", "program": "The DFT code, with UPET 0.3.1 and ASE 3.30 for the paths", "known_error": "In our tests on 21 barriers of charged defects in insulators, nearly all of them vacancies, HSE06 missed the measured one by 0.16 eV on average and was too low in 17, where r²SCAN missed by 0.13 eV."}, "notes": ["The barrier is the least energy, above the lowest form of one isolated vacancy, at which the hops that were found join into an endless path. The energy to make the vacancy, its binding to other defects, and zero-point motion are left out.", "The supercell has 48 atoms and repeats every 10.6 Å, with the crystal's lattice held. The vacancy is made by removing Li⁺, against a uniform background charge, so no polaron goes with it. The lattice is r²SCAN+rVV10's, and HSE06's own could give another barrier. Nothing is added to HSE06 for the dispersion forces that the ground state's method has. The potential has no notion of charge, so its own energies may be those of another charge.", "The potential's own figures and the size corrections come from structures that the learned potential PET-MAD relaxed and DFT didn't. The potential was trained on r²SCAN, and has no notion of charge.", "Each energy has its own size correction, for the strain between the defect and its periodic copies, which the potential finds in a cell of 288 atoms.", "HSE06 samples the supercell's whole zone with one special k-point.", "An element's sites are numbered in the order in which the structure lists them.", "The search follows a limited number of forms and hops, and can miss a lower path.", "Fixed settings of the search for hops, unless a run says otherwise: BFGS relaxes the defect's forms to 0.015 eV/Å or for 150 steps, whichever comes first. Each hop is first relaxed halfway along, in up to 5 of the roomiest ways past the atoms in between. Only hops that may bear on a barrier, and a few more, get a band, by one of those ways. Another way gets one only if its middle lies below that band's top, so a lower way can be missed. A band starts with 5 to 9 images between its ends, and has springs of 1 eV/Å² and the improved tangent. FIRE moves it to 0.3 eV/Å or for 25 steps, and then, with its top image climbing and looser limits for the others, to 0.04 eV/Å or for 80 steps. A band that passes a resting place is split there. A top image that hasn't settled is then moved on its own, by BFGS. A hop is given up if its ends relax to other places, if over 0.12 eV/Å is left on its top image, or if an atom jumps over 2.2 Å between images. In a larger cell BFGS relaxes each form and saddle to 0.01 eV/Å or for 110 steps, with a saddle kept from moving along its unstable mode, or along its band if none is found. It counts as lost there if its fastest atom's distance to one of its 4 nearest neighbours changes by over 0.3 Å. Any band still running 120 minutes into the search is stopped, and so is any relaxation at 180 minutes.", "Fixed settings of the denser bands in PET-MAD: up to 12 hops that still have no saddle, and may decide the easiest path or the barrier that was asked for, get such bands from two starts, and keep the lower. Those have 7 to 35 images between their ends, whatever number the run has set, and springs of 5 eV/Å². FIRE moves them whole for up to 250 steps, and only then do their top images climb, by BFGS. They are given up 220 minutes into the search, and in this potential the search's other two limits on time are 180 minutes longer than usual.", "Fixed settings of DFT's correction of a hop: it takes up to 10 quasi-Newton steps, which start from the potential's force constants and move no atom over 0.2 Å. They end once the next is predicted to change the energy by under 0.02 eV, or 0.06 after the last that is allowed, and that change is added. A saddle whose first forces reach 0.15 eV/Å (rms) is also tested by a step off it, if any step is left. HSE06 takes its own such steps after the semilocal functional's, from that one's geometry and force constants wherever it has settled the cell.", "The values leave out spin–orbit coupling.", "The remaining notes are on the crystal's structure and ground state.", "The gap in r²SCAN+rVV10 is typically 20 to 30% too narrow, by our tests."], "caution": "Some of these results are doubtful; see the notes after them.", "structure": {"cell": {"a": 12.522, "b": 7.21, "c": 7.826, "beta": 120.98}, "sites": [["Li", "4a", 0, 0.0658, 0], ["Li", "4a", 0.1739, 0.4123, 0.5264], ["Sn", "4a", 0.3172, 0.0852, -0.0068], ["Se", "4a", 0.1235, 0.0972, 0.3746], ["Se", "4a", 0.2921, 0.4174, 0.897], ["Se", "4a", 0.4575, 0.0797, 0.3828]], "relaxed_in": "r²SCAN+rVV10", "starting_structure": "a measured one from the Crystallography Open Database"}, "values": {"barrier_eV": 0.44, "path_crosses_the_crystal": "along ⟨110⟩, or along a like direction in a separate row", "hops_calculated_in_DFT": [{"between": "Li2 and Li1", "length_Å": 4.03, "saddle_above_the_lowest_form_eV": 0.38}, {"between": "Li2 and Li1", "length_Å": 4.2, "saddle_above_the_lowest_form_eV": 0.44}, {"between": "Li2 and Li1", "length_Å": 4.01, "saddle_above_the_lowest_form_eV": 0.45}, {"between": "Li2 and Li1", "length_Å": 4.3, "saddle_above_the_lowest_form_eV": 0.49}], "energy_above_the_lowest_form_eV": {"Li2": 0.0, "Li1": 0.03}, "neighbours_of_the_moving_ion": {"at_the_limiting_saddle": "2 Se at 2.43 to 2.61 Å, 3 more Se at 2.90 to 3.28 Å and 1 Sn at 3.50 Å", "nearest_other_atom_there": "Li at 3.30 Å", "nearest_Se_there_had_they_not_moved": "2.10 to 2.56 Å", "nearest_Se_when_it_is_on_its_lattice_site": "4 at 2.51 to 2.67 Å"}, "size_correction_in_the_barrier_eV": -0.02, "by_the_learned_potential_alone": {"barrier_eV": 0.41, "energies_along_the_limiting_hop_without_size_correction_eV": [0.0, 0.13, 0.35, 0.43, 0.42, 0.41, 0.37, 0.2, 0.06], "limiting_hop_bows_by_Å": 0.9}}, "ground_state": {"method": "r²SCAN+rVV10", "program": "dft", "energy_above_hull_meV_per_atom": 0, "magnetic_order": "none"}, "notes_on_the_results": {"notes": ["As the potential relaxes it, without DFT, the vacancy is lowest at Li2. It is 0.06 eV higher at Li1.", "For comparison, r²SCAN+rVV10 by the DFT code puts the limiting saddle 0.42 eV above the same form of the vacancy, with the same correction for the cell's size, where HSE06 has 0.44. r²SCAN+rVV10's forces were already small for the vacancy and the saddle, which it left as the potential had relaxed them.", "On the vacancy as the potential had relaxed it, HSE06 found forces of 0.08 eV/Å (rms), and took 1 step, which moved atoms by up to 0.06 Å. On the saddle as the potential had relaxed it, HSE06 found forces of 0.08 eV/Å (rms), and took 1 step, which moved atoms by up to 0.05 Å.", "Of 8 candidate hops, the potential has a finished band for 7. With no correction for the cell's size, it has the limiting hop's top at 0.43 eV. The lowest hops that this calculation left to the potential are one from Li1 to Li1, of 4.03 Å in the bc plane, with its top at 0.58 eV; one from Li2 to Li2, of 4.11 Å in the bc plane, at 0.60 eV; one from Li2 to Li1, of 5.75 Å, at 0.86 eV. Those with no finished band include one from Li2 to Li1, of 4.33 Å, whose roughly relaxed middle lies at 0.88 eV.", "HSE06's barrier was sought only for the easiest path. In the semilocal functional, the easiest path takes 0.42 eV, and joining hops into one network in all three directions takes 0.46 eV, by a calculation that rests partly on structures which only the potential relaxed.", "To the potential this lattice is squeezed, with a mean pressure of 0.7 GPa, which can shift its own values.", "In the supercell the potential has 0.43 eV for the saddle that limits its own easiest path, and on the same structures, with no atom moved, a second potential, PET-OMat, has 0.41 eV."]}, "run_times": {"this_property": ["HSE06 single point, 13 runs: from 24 s (12 atoms, 3×3×3 k-mesh) to 67 s (47 atoms, 1 k-point, charged cell) on 16 vCPUs, summing to 11 min.", "The learned potential PET-MAD, relaxations and nudged elastic bands for a vacancy's hops, then single points of the smaller cell in PET-OMat (47 atoms, at least 7 paths, minima and saddles relaxed again with 287 atoms): 3.7 min on 16 vCPUs (AMD EPYC).", "The learned potential PET-MAD, finite-difference Hessian to precondition DFT's steps, 6 runs (47 atoms): 22 to 25 s each on 4 vCPUs (Intel Xeon), summing to 2.4 min.", "r²SCAN+rVV10 single point, 6 runs (47 atoms, 1 k-point, charged cell): 17 to 64 s each on 4 vCPUs, summing to 2.7 min.", "Together these used 4.3 vCPU-hours."]}}